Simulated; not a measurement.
{"formula": "InCrO4F", "space_group": "C2/m", "property": "lattice thermal conductivity", "of": {"temperature_K": 300}, "method": {"name": "harmonic phonons by finite displacements in r²SCAN", "program": "Our DFT code for the forces and phonopy 4.13 for the interpolation, with our own scripts for the force constants and sums", "known_error": "In our tests of r²SCAN, 11 of 136 crystals with a measured structure had an imaginary mode, and in 7 crystals whose lowest mode was at 20i to 73i cm⁻¹, VASP's lay within 9 cm⁻¹ of it."}, "notes": ["The remaining notes are on the crystal's structure and ground state.", "In a chromate or an alkali metal's vanadate, the gap in r²SCAN can be too wide, as four were by 15 to 23% in our tests."], "caution": "Some of these results are doubtful; see the notes after them.", "structure": {"cell": {"a": 8.607, "b": 6.9, "c": 8.431, "beta": 119.31}, "sites": [["In", "4i", 0.1744, 0, 0.2082], ["Cr", "4i", 0.3528, 0, 0.6885], ["O", "4i", 0.1998, 0, 0.4724], ["O", "4i", 0.4515, 0, 0.2982], ["O", "8j", 0.1703, 0.3081, 0.2114], ["F", "4i", 0.1065, 0, 0.9325]], "relaxed_in": "r²SCAN", "starting_structure": "a calculated one from the Alexandria database"}, "values": {"conductivity_W_per_m_K": null}, "ground_state": {"method": "r²SCAN", "program": "our DFT code", "energy_above_hull_meV_per_atom": 0, "magnetic_order": "none"}, "notes_on_the_results": {"notes": ["No conductivity was calculated, since the Boltzmann equation needs every phonon to be real.", "There are imaginary modes at 2 of the 6 wavevectors that were calculated. The lowest calculated mode is 39i cm⁻¹ at Γ. It has 75% of its kinetic energy on O and 13% on In. O moves furthest. So the crystal would distort at 0 K, unless zero-point motion prevents it. Heat can make such a structure stable, which harmonic phonons can't show."]}, "run_times": {"this_property": ["Our DFT code, r²SCAN single point, 27 runs (14 atoms, 96 k-points): 19 to 41 s each on 4 vCPUs (AMD EPYC), summing to 14 min.", "Our DFT code, r²SCAN single point, 81 runs (28 atoms, 48 k-points): 10 to 28 s each on 16 vCPUs, summing to 27 min.", "Our DFT code, r²SCAN DFPT permittivity and Born charges with their ground state (14 atoms, 80 k-points, further k-points of its own for the field's response): 9 s on 16 vCPUs (AMD EPYC).", "phonopy, phonon spectrum and thermal properties from given force constants (14 atoms): 6 s on 4 vCPUs (AMD EPYC).", "phonopy, phonon density of states from given force constants (14 atoms): 3 s on 4 vCPUs (AMD EPYC).", "Together these used 8.1 vCPU-hours."]}}